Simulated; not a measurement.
{"formula": "TlBr", "space_group": "Pm-3m", "property": "the gap in a hybrid whose exact exchange follows the crystal's screening at every distance", "method": {"name": "a range-separated dielectric-dependent hybrid, starting from the crystal as relaxed in r²SCAN+rVV10", "program": "dft", "run_in": "DD-RSH-CAM with spin–orbit coupling", "in_general": "DD-RSH-CAM (Chen et al., 2018, Phys. Rev. Materials 2, 073803) has full exact exchange at short range, and at long range a share 1/ε∞, by r²SCAN. Elements beyond Ni bring spin–orbit coupling, except beside some lanthanides. Zero-point motion is omitted. On 37 semiconductors without O or Cu, at measured cells, its mean error was 0.16 eV, and plain HSE06's 0.22. Many oxides' gaps are 0.5 to 1 eV too wide. The DFT code gives the permittivity, the screening and the levels. Our own scripts fit the range, and find the band edges, taking levels between the k-mesh's points from a like hybrid of shorter range."}, "notes": ["The share at long range is the inverse of the electronic permittivity, which by perturbation theory in r²SCAN is 5.67."], "values": {"band_gap_by_DD-RSH-CAM_in_eV": 2.23, "excess_of_the_least_direct_gap_over_the_band_gap_by_DD-RSH-CAM_in_eV": 0.44, "electronic_permittivity_by_r²SCAN": 5.67, "inverse_range_of_the_screening_in_Å⁻¹": 1.18}, "structure": {"cell": {"a": 3.946}, "sites": [["Tl", "1a", 0, 0, 0], ["Br", "1b", 0.5, 0.5, 0.5]], "relaxed_in": "r²SCAN+rVV10", "starting_structure": "a measured one from the Crystallography Open Database"}, "notes_on_the_results": {"notes": ["The DFT code calculated the crystal as relaxed in r²SCAN+rVV10, with no atom moved, and made its orbitals self-consistent in the dielectric-dependent hybrid DD-RSH-CAM. Here its share of exact exchange falls from 100% at short range to 17.6% at long range, and the rest is PBE's. The share is half way down when two electrons are 0.40 Å apart.", "The inverse range, μ = 1.18 Å⁻¹, is fitted to the screening, as calculated at 250 wavevectors in the random-phase approximation on r²SCAN's bands.", "Band gap in DD-RSH-CAM, with spin–orbit coupling: 2.23 eV, indirect, from X to R. The least direct gap is 2.66 eV, at X. Without the coupling the band gap is 2.84 eV, and direct."]}, "run_times": {"this_calculation": ["r²SCAN DFPT permittivity and Born charges with their ground state (2 atoms, 256 k-points, 256-point k-mesh for the field's response in a reduced basis): 18 s on 4 vCPUs (Intel Xeon).", "RPA@r²SCAN dielectric matrix at one q-point with its ground state (2 atoms, 2×2×2 k-mesh, 552 empty bands, 150 eV screening cutoff): 2 s on 4 vCPUs (Intel Xeon).", "DD-RSH-CAM single point (2 atoms, 128 k-points): 5 s on 16 vCPUs (Intel Xeon).", "DD-RSH-CAM's screened stand-in single point with band energies (2 atoms, 128 k-points, bands at 1 k-point): 6 s on 16 vCPUs (Intel Xeon).", "r²SCAN+SOC single point with band energies (2 atoms, 5×5×5 k-mesh, with a search for the band edges over many further k-points): 6 s on 4 vCPUs (Intel Xeon).", "DD-RSH-CAM+SOC single point (2 atoms, 128 k-points): 13 s on 16 vCPUs (Intel Xeon).", "Together these used 8.1 vCPU-minutes."]}}